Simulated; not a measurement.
{"formula": "InF3", "space_group": "R-3c", "property": "relaxed structure and ground state", "method": {"name": "r²SCANh", "program": "dft", "in_general": "The crystal is relaxed with density functional theory in a plane-wave PAW code, using r²SCANh, a hybrid of r²SCAN with a tenth of exact exchange, with spin. DFT starts from a learned potential's guess (PET-MAD or PET-OMat) where that lies near the starting structure, and from the starting structure too where the guess goes far. A few collinear magnetic orders are tried wherever a moment survives, and the relaxation keeps the starting symmetry unless such an order lowers it. All this is at 0 K, for perfectly ordered crystals, without zero-point energy, spin–orbit coupling, a Hubbard U or long-range dispersion forces. Here r²SCAN relaxes each crystal first and searches its magnetic orders. r²SCANh then relaxes it again on a coarser k-mesh, and its energy is corrected to the usual mesh by the change that r²SCAN shows between the two. That leaves an error of about 2 meV per atom in an insulator, and up to 20 in a metal. Where both functionals give a crystal no moments and a gap of over 0.15 eV, and r²SCAN shows that the coarser mesh displaces its structure, that is corrected in the same way."}, "structure": {"cell": {"a": 5.331, "c": 14.53}, "sites": [["In", "6b", 0, 0, 0], ["F", "18e", 0.3739, 0, 0.25]], "relaxed_in": "r²SCANh", "starting_structure": "a measured one from the Crystallography Open Database", "before_relaxation": {"space_group": "R-3c", "cell": {"a": 5.41, "c": 14.377}, "sites": [["In", "6b", 0, 0, 0], ["F", "18e", 0.3916, 0, 0.25]]}}, "values": {"volume_Å3_per_atom": 14.9, "density_g_per_cm3": 4.79, "formation_energy_eV_per_atom": -2.842, "band_gap_eV": 6.22, "least_direct_gap_eV": 6.25, "magnetic_order": "none"}, "measured": ["Measured at an unlisted temperature: a = 5.410 Å and c = 14.377 Å (Hoppe and Kissel, Journal of Fluorine Chemistry 24, 327, 1984; COD 1535574). The relaxed volume is 1.9% smaller. In the measured cell, the relaxed fractional coordinates put every atom within 0.10 Å of its measured place."], "notes_on_the_results": {"notes": ["Relaxed InF₃: space group R-3c, 8 atoms in the primitive cell, 14.90 Å³ per atom, 4.79 g/cm³", "Neighbours: In has 6 F at 2.07 Å [InF₆ octahedron]. F has 2 In at 2.07 Å (142° apart). The shortest In–In distance is 3.92 Å.", "DFT ends in this structure both from the starting structure and from a learned potential's guess.", "Formation energy: −2.842 eV per atom, from tetragonal In (space group I4/mmm) and F₂ molecules.", "Magnetism: no moments.", "r²SCAN had relaxed the crystal to 14.78 Å³ per atom.", "Band gap (r²SCANh): 6.22 eV, indirect, from the zone-boundary point k = (0, 0.5, 1) to Γ. The least direct gap is 6.25 eV, at Γ. On this structure r²SCAN's gap is 5.19 eV, and its least direct gap is 5.23 eV. Here k is in the reciprocal axes of the conventional cell."]}, "run_times": {"this_calculation": ["r²SCAN single point, 5 runs (8 atoms): from 2 s (3×3×3 k-mesh) to 13 s (108 k-points, spin-polarised) on 4 vCPUs, summing to 37 s.", "r²SCAN relaxation, 2 runs (8 atoms, 7 steps): 17 s (4×4×4 k-mesh) and 18 s (108 k-points) on 4 vCPUs (Intel Xeon).", "r²SCANh relaxation (8 atoms, 3×3×3 k-mesh, 6 steps): 56 s on 16 vCPUs (AMD EPYC).", "r²SCAN single point with band energies, 2 runs (8 atoms, 108 k-points): 2 s (bands at 8 k-points) and 6 s (bands at 66 k-points) on 4 vCPUs.", "r²SCANh single point with band energies (8 atoms, 50 k-points, bands at 1 k-point): 25 s on 16 vCPUs (Intel Xeon).", "Together these used 27 vCPU-minutes."]}}